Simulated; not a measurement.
{"formula": "C4H20B20Te4", "space_group": "P-1", "property": "refractive index and optical absorption", "method": {"name": "r²SCAN+rVV10 by independent particles, moved to HSE06's gap, without excitons, local fields, phonons or spin–orbit coupling", "program": "dft", "known_error": "In our tests on three crystals of molecules or rare-gas atoms the refractive index was 6 to 9% too high, partly because their relaxed cells are denser than the measured ones."}, "notes": ["If p, d or f levels of Te form a band edge, spin–orbit coupling mixes them, which can brighten a weak or forbidden transition, though not one that parity forbids, and can shrink the spread between polarisations.", "The onsets rest on HSE06's gap, which is too narrow in such crystals, and leave out excitons, which lower a real edge and so take back much of that error, or reverse it. In our two tests, that gap lay 0.3 and 0.4 eV above the measured edge of absorption.", "Coordinates of k are in the reciprocal axes of the conventional cell.", "The remaining notes are on the crystal's structure and ground state.", "In a crystal of molecules, the gap in r²SCAN+rVV10 was typically 35 to 45% narrower than by G₀W₀ in our tests."], "values": {"refractive_index_at_long_wavelengths": 2.04, "electronic_permittivity": 4.17, "refractive_index_at_589_nm": 2.11, "refractive_index_at_589_nm_by_polarisation": {"at 39° from c": 1.99, "at 23° from b": 2.05, "at 46° from a": 2.29}, "birefringence_at_long_wavelengths": 0.238, "birefringence_at_589_nm": 0.299, "abbe_number": 18, "onset_of_direct_absorption_at_1_per_μm_eV": 3.32, "onset_above_band_gap_eV": 0.2, "onset_of_direct_absorption_at_10_per_μm_eV": 4.1, "direct_absorption_at_589_nm_per_μm": 0, "efficiency_of_an_ideal_solar_cell_0.5_μm_thick_by_direct_absorption_percent": 2.0}, "structure": {"cell": {"a": 6.688, "b": 8.497, "c": 9.729, "alpha": 83.2, "beta": 79.59, "gamma": 82.36}, "sites": [["C", "2i", 0.1629, 0.3986, 0.2529], ["C", "2i", 0.2619, 0.2738, 0.3782], ["H", "2i", 0.0477, 0.991, 0.7702], ["H", "2i", 0.1011, 0.6369, 0.8852], ["H", "2i", 0.1199, 0.7165, 0.5764], ["H", "2i", 0.1877, 0.0026, 0.4769], ["H", "2i", 0.2328, 0.1234, 0.9609], ["H", "2i", 0.31, 0.4669, 0.0038], ["H", "2i", 0.3607, 0.8168, 0.9544], ["H", "2i", 0.4153, 0.8973, 0.1896], ["H", "2i", 0.4037, 0.8934, 0.6328], ["H", "2i", 0.5241, 0.4475, 0.2495], ["B", "2i", 0.0288, 0.2504, 0.3416], ["B", "2i", 0.0457, 0.2962, 0.1568], ["B", "2i", 0.0796, 0.0951, 0.2283], ["B", "2i", 0.215, 0.0845, 0.3698], ["B", "2i", 0.243, 0.1616, 0.0726], ["B", "2i", 0.2903, 0.3575, 0.0905], ["B", "2i", 0.3474, 0.0317, 0.2041], ["B", "2i", 0.4219, 0.349, 0.235], ["B", "2i", 0.4594, 0.1461, 0.304], ["B", "2i", 0.4783, 0.1962, 0.1206], ["Te", "2i", 0.0723, 0.6515, 0.2691], ["Te", "2i", 0.3028, 0.344, 0.5777]], "relaxed_in": "r²SCAN+rVV10", "starting_structure": "a calculated one from the Materials Project"}, "ground_state": {"method": "r²SCAN+rVV10", "program": "dft", "energy_above_hull_meV_per_atom": 97, "magnetic_order": "none"}, "notes_on_the_results": {"notes": ["Every transition is moved up by 0.66 eV, which makes the least direct gap 3.21 eV, as in HSE06. The band gap in HSE06 is 3.12 eV, and without phonons nothing is absorbed between the two.", "The transition across r²SCAN+rVV10's least direct gap, at a point near k = (0.17, 0.4, 0.32), is weak: its Kane energy 2|p|²/m is 0.03 eV, as a mean over polarisations. The first transition at that point whose mean Kane energy is 1 eV or more lies 2.09 eV higher.", "Some polarisation reaches 1 per μm at 3.29 eV, and at 3.86 eV all of them do, a spread of 0.57 eV. The first polarisation lies at 36° from a and the last at 14° from b, 80° apart.", "Up to 10 eV, the mean ε₂, smoothed by 0.1 eV, has peaks of 2.2 at 4.6 eV, 3.8 at 5.8 eV and 6.2 at 8.4 eV.", "Sunlight (AM1.5G) offers 1.3 mA/cm² above the band gap of 3.12 eV, of which a film 500 nm thick on a mirror, with no reflection at its front, absorbs 0.8 by direct transitions. With only the radiative loss of a perfect absorber with that gap, a film's efficiency would be 2.0%."]}, "run_times": {"this_property": ["HSE06 single point with band energies (48 atoms, 18 k-points, bands at 8 k-points): 31 s on 32 vCPUs (AMD EPYC).", "r²SCAN+rVV10 single point with independent-particle optics (48 atoms, 40 k-points, 20-point k-mesh for the optics, 204 bands, k·p interpolation between the k-points): 41 s on 16 vCPUs (AMD EPYC).", "r²SCAN+rVV10 single point with independent-particle optics (48 atoms, 40 k-points, 1 k-point for the optics, 70 empty bands): 28 s on 16 vCPUs (AMD EPYC).", "Together these used 35 vCPU-minutes."]}}